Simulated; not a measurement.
{"formula": "LiBrO4·H2O", "space_group": "C2/c", "property": "dielectric response", "method": {"name": "r²SCAN perturbation theory, at 0 K", "program": "dft"}, "notes": ["Harmonic stretches of bonds to H lie several per cent above the real ones.", "Any group that turns in the real crystal, and would add to the static permittivity, is held here in one orientation.", "The indices and the reflectance, at normal incidence, hold well below the gap and above the vibrations, and the polarisability is by Clausius and Mossotti's relation. A single permittivity is a mean over directions, and the single index and the reflectance follow from the mean electronic permittivity. The principal indices are listed lowest first, and the birefringence is their spread.", "Tensors have x along a and y in the plane of a and b, and a Born tensor is that of the atom at its site's listed position, with a row for each direction of the field. An element's sites are numbered in the structure's order.", "The listed frequencies are harmonic, at Γ and transverse, with each degenerate set given once. Stability away from Γ wasn't calculated.", "The remaining notes are on the crystal's structure and ground state.", "The gap in r²SCAN is typically 20 to 30% too narrow, by our tests."], "caution": "The crystal's structure or ground state is in some doubt; see the notes after the results.", "structure": {"cell": {"a": 14.497, "b": 5.511, "c": 10.567, "beta": 111.68}, "sites": [["Li", "4c", 0.25, 0.25, 0], ["Li", "4e", 0, 0.5739, 0.25], ["H", "8f", 0.096, 0.4417, 1.0119], ["H", "8f", 0.1413, 0.3743, 0.441], ["Br", "8f", 0.1312, 0.058, 0.2123], ["O", "8f", 0.0634, 0.179, 0.6521], ["O", "8f", 0.0645, 0.3008, 0.158], ["O", "8f", 0.1209, 0.4572, 0.9386], ["O", "8f", 0.1715, 0.0557, 0.3779], ["O", "8f", 0.2239, 0.0621, 0.1619]], "relaxed_in": "r²SCAN", "starting_structure": "a measured one from the Crystallography Open Database"}, "values": {"static_permittivity": 5.85, "electronic_permittivity": 2.51, "ionic_permittivity": 3.34, "refractive_index": 1.58, "principal_refractive_indices": [1.566, 1.591, 1.593], "birefringence": 0.027, "reflectance_below_the_gap": 0.051, "electronic_polarisability_Å3_per_formula_unit": 7.83, "static_permittivity_tensor": [[5.69, 0, 0.09], [0, 6.17, 0], [0.09, 0, 5.68]], "electronic_permittivity_tensor": [[2.49, 0, -0.04], [0, 2.53, 0], [-0.04, 0, 2.5]], "born_charges_e": [{"site": "Li1", "mean": 1.21, "tensor": [[1.17, 0.19, -0.28], [0.03, 1.11, 0.04], [0.05, 0.21, 1.35]]}, {"site": "Li2", "mean": 1.25, "tensor": [[1.32, 0, -0.18], [0, 1.49, 0], [0.08, 0, 0.94]]}, {"site": "H1", "mean": 0.57, "tensor": [[0.46, 0.11, -0.04], [0.19, 0.54, -0.26], [-0.16, -0.17, 0.71]]}, {"site": "H2", "mean": 0.53, "tensor": [[0.48, -0.11, -0.04], [-0.07, 0.63, 0.16], [-0.04, 0.33, 0.49]]}, {"site": "Br", "mean": 3.03, "tensor": [[3.04, 0.05, 0], [0.02, 3.06, 0.06], [-0.1, -0.1, 2.98]]}, {"site": "O1", "mean": -1.05, "tensor": [[-0.97, 0.35, -0.06], [0.4, -1.37, 0.2], [-0.08, 0.2, -0.8]]}, {"site": "O2", "mean": -1.12, "tensor": [[-0.97, 0.28, 0.02], [0.31, -1.44, 0.26], [0.01, 0.33, -0.96]]}, {"site": "O3", "mean": -1.03, "tensor": [[-1.06, -0.1, -0.01], [-0.1, -0.99, 0.25], [-0.03, 0.24, -1.04]]}, {"site": "O4", "mean": -1.1, "tensor": [[-0.76, 0.08, 0.03], [0.1, -0.93, -0.04], [0.01, 0.01, -1.61]]}, {"site": "O5", "mean": -1.06, "tensor": [[-1.47, -0.09, 0.34], [-0.04, -0.79, 0.05], [0.32, 0.07, -0.92]]}], "infrared_active_frequencies_cm-1": [56, 85, 90, 90, 103, 109, 121, 128, 164, 179, 179, 195, 205, 205, 218, 223, 232, 246, 255, 278, 290, 316, 316, 329, 355, 357, 384, 387, 391, 406, 422, 431, 434, 440, 494, 497, 690, 693, 722, 759, 824, 824, 871, 874, 883, 896, 896, 910, 1633, 1633, 3604, 3605, 3654, 3664], "permittivity_that_each_adds": [0.04, 0.01, 0.0, 0.02, 0.01, 0.01, 0.0, 0.02, 0.09, 0.08, 0.12, 0.03, 0.18, 0.13, 0.0, 0.4, 0.03, 0.13, 0.18, 0.33, 0.11, 0.11, 0.0, 0.13, 0.05, 0.01, 0.08, 0.0, 0.11, 0.02, 0.18, 0.06, 0.06, 0.0, 0.06, 0.1, 0.01, 0.13, 0.05, 0.05, 0.0, 0.0, 0.01, 0.01, 0.04, 0.05, 0.03, 0.01, 0.0, 0.01, 0.0, 0.0, 0.01, 0.01], "other_optical_frequencies_cm-1": [43, 53, 66, 67, 92, 99, 102, 105, 122, 132, 158, 159, 167, 184, 203, 216, 229, 241, 250, 267, 316, 324, 334, 355, 356, 388, 389, 413, 418, 420, 451, 485, 493, 701, 704, 755, 762, 823, 824, 869, 869, 884, 901, 916, 917, 1622, 1623, 3597, 3598, 3657, 3663], "highest_polar_longitudinal_frequency_cm-1": 3679}, "ground_state": {"method": "r²SCAN", "program": "dft", "energy_above_hull_meV_per_atom": 171, "magnetic_order": "none"}, "notes_on_the_results": {"notes": ["Of the 3.34 that the ions add to the mean permittivity, 0.40 comes from the vibration at 223 cm⁻¹ (kinetic energy 67% Li, 20% O and 13% H) and 0.33 from that at 278 cm⁻¹ (78% Li and 17% O). The lowest vibration that adds 0.1 or more is at 179 cm⁻¹ (67% O, 14% Li and 12% H), and adds 0.12. The polar vibrations' mean frequency, weighted by what each adds and taken over inverse squares, is 267 cm⁻¹. That leaves out those under 128 cm⁻¹, which together add only 0.10.", "The lowest optical vibration's kinetic energy is 65% O and 34% Br, and the highest one's 93% H.", "The structure's symmetry forbids piezoelectricity.", "The remaining notes are on the crystal's structure and ground state.", "Learned potentials relaxed some other structures of this formula and put them higher, and DFT didn't calculate them, so one may still be lower."], "on_the_method": {"known_error": "In our tests against measurements, in r²SCAN, electronic permittivities of main-group and closed-shell compounds were typically 4% too high (65 crystals), and static ones under 20 were 4% off (85, mostly measured at room temperature), but no tested crystal was molecular or hydrogen-bonded."}}, "run_times": {"this_property": ["r²SCAN DFPT Γ-point phonons, permittivity and Born charges with their ground state (36 atoms, 30 k-points, further k-points of its own for the field's response): 85 s on 16 vCPUs (Intel Xeon)."]}}